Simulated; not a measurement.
{"formula": "Ag3VSeS3", "space_group": "R3m", "property": "effective masses", "method": {"name": "r²SCAN+rVV10 without spin–orbit coupling or phonons, as the bare bands' conductivity masses, averaged over each edge's carriers at 300 K", "program": "The DFT code and BoltzTraP2 26.3.1"}, "notes": ["A carrier's mass is the harmonic mean over directions.", "The distance to the next band is the least at one k-point, among the states within 0.1 eV of the edge.", "Spin–orbit coupling splits a degenerate valence top, and can make the holes' density-of-states mass lighter.", "Coordinates of k are in the reciprocal axes of the conventional cell.", "The remaining notes are on the crystal's structure and ground state.", "r²SCAN+rVV10 puts Cu's and Ag's filled d levels too high, so such a compound's gap is typically 0.6 to 1.1 eV too narrow, and can close."], "caution": "Some of these results are doubtful; see the notes after them.", "structure": {"cell": {"a": 8.577, "c": 9.94}, "sites": [["Ag", "9b", 0.1675, 0.8325, 0], ["V", "3a", 0, 0, 0.1646], ["Se", "3a", 0, 0, 0.4075], ["S", "9b", 0.1921, 0.8079, 0.7553]], "relaxed_in": "r²SCAN+rVV10", "starting_structure": "a calculated one from the Open Quantum Materials Database"}, "values": {"electron_mass_mₑ": 5.8, "electron_masses_by_direction_mₑ": {"in the ab plane": 5.6, "along c": 6.1}, "electron_density_of_states_mass_mₑ": 13, "effective_density_of_conduction_states_at_300_K_per_cm3": 1.1e+21, "conduction_bottom_at": "Γ", "distance_to_the_next_conduction_band_eV": 0.0, "hole_mass_mₑ": 0.83, "hole_masses_by_direction_mₑ": {"in the ab plane": 0.81, "along c": 0.88}, "hole_density_of_states_mass_mₑ": 1.6, "effective_density_of_valence_states_at_300_K_per_cm3": 5e+19, "valence_top_at": "zone-boundary point k = (0, 1, 0.5)", "distance_to_the_next_valence_band_eV": 0.0}, "ground_state": {"method": "r²SCAN+rVV10", "program": "dft", "energy_above_hull_meV_per_atom": 81, "magnetic_order": "none"}, "notes_on_the_results": {"notes": ["Two bands meet at the conduction bottom.", "Two bands meet at the valence top.", "HSE06 puts the conduction bottom at zone-boundary point k = (0.5, 0, 0.5), so the electrons' masses may differ from these.", "The gap of these bands, 0.85 eV, is well under HSE06's with spin–orbit coupling, 1.68, so their edges may be other states than the real ones, or have other shapes."], "on_the_method": {"known_error": "We have no test on bands as narrow as its electrons', whose masses depend strongly on the functional, and whose real carriers often hop as small polarons."}}, "run_times": {"this_property": ["r²SCAN+rVV10 single point with band energies, 2 runs (8 atoms, 112 k-points): 19 s (bands at 51 k-points) and 21 s (bands at 38 k-points) on 4 vCPUs (AMD EPYC).", "r²SCAN+rVV10 single point with band energies, 4 runs (8 atoms, 112 k-points): from 17 s (bands at 228 k-points) to 24 s (bands at 320 k-points) on 16 vCPUs (AMD EPYC), summing to 86 s.", "BoltzTraP2, band interpolation and Boltzmann transport (8 atoms, 5 bands, 531 irreducible k-points): 19 s on 4 vCPUs (AMD EPYC).", "Together these used 27 vCPU-minutes."]}}